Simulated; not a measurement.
{"material": "amorphous SiO₂/largely crystalline HfO₂ with an oxide layer of 50% Sn and 50% W, at 10.9×10¹⁴ cations/cm²", "family": "thinner and thicker dipole layers between amorphous silica and largely crystalline hafnia", "design": {"dopant": "W", "codopant": "Sn", "share": 50, "cations": 12}, "added_cations_1e14_per_cm2": {"Sn": 5.44, "W": 5.44}, "method": "Learned potentials made this structure. NEP89 quenched the two films, and PET-MAD relaxed them, and then, with every mass set to 25 u, melted the middle of the stack at 5000 K, held it at 3200 K for 4.5 ps, cooled it to 1400 K in 9 ps and then to 100 K, and relaxed it. r²SCAN at 500 eV (PAW, Γ point, dipole correction) then relaxed it for up to 12 steps, towards 0.12 eV/Å. Atoms tagged 0 stayed where the potentials put them, and those tagged 2 moved as one body. The undoped stacks' and crystalline oxides' values were calculated beforehand in the DFT code, with the same PAW files. A threshold shift is the vacuum step of a blank, which is the same stack with a layer of HfO₂, less this stack's. The blank's layer has as many cations as this one. What HSE06 adds to the blank is taken from a blank with eight. No cell was tested for whether bonds still join the silica to the hafnia.", "check_against_measurements": "At this dose the method failed its check. With La, Al and Y, mean shifts from the blank were 0.37 V off, where predicting no shift gives 0.29, though the three came out in the measured order. From the stack with no layer, which wasn't the check's zero, they were 0.20 V off. The measured values were interpolated or scaled from other doses, and the other elements and quantities are unchecked at this one. No measured shift was compared for Sn. No measured shift was compared for W.", "limits": "There is no silicon channel, gate metal or fixed charge, and the layer was put at the interface by hand. The potentials have no explicit long-range electrostatics. PET-MAD's energies favour large dipoles more than r²SCAN's do, so it probably exaggerates differences between layers. The slab's free faces can set its gap. The melt's height is fixed by an assumed volume for each oxide, which the added thickness mostly repeats.", "note": "This is one small glass. Its step scatters from glass to glass by 0.6 to 1.2 V, depending on the layer, so only the mean of many is a prediction. A state's shares are as the DFT code divides it among the atoms, and another division would give other shares.", "zero_of_the_shifts": "The blank only adds HfO₂ to HfO₂, which should shift nothing, yet its vacuum step lies 0.41 ± 0.05 V from that of the stack with no layer, for an unknown cause. So the zero of these shifts is unsure by about that much, and those from the blank were mostly more negative than the measured ones.", "threshold_shift_of_all_cells_V": {"mean": -0.424, "standard_error": 0.084, "cells": 115, "mean_from_the_stack_with_no_layer": -0.031}, "r2SCAN": {"vacuum_step_hafnia_less_silica_eV": -2.749, "slab_gap_eV": 3.15, "highest_filled_state_shares": {"Si": 0.03, "O": 0.96, "Hf": 0.0, "W": 0.0, "Sn": 0.0}, "lowest_empty_state_shares": {"Si": 0.01, "O": 0.47, "Hf": 0.05, "W": 0.32, "Sn": 0.15}, "threshold_shift_V": 1.144, "largest_force_left_eV_per_angstrom": 0.101, "dopants": {"Sn": {"effective_coordination_number": 4.72, "oxygen_bond_angstrom": 2.004, "share_of_its_oxygens_on_Si": 0.46, "share_of_its_oxygens_on_Hf": 0.29}, "W": {"effective_coordination_number": 4.0, "oxygen_bond_angstrom": 1.805, "share_of_its_oxygens_on_Si": 0.15, "share_of_its_oxygens_on_Hf": 0.35}}, "Si_O_Si_bridges": 39, "oxygens_on_one_Si": 18, "O_O_bonds": 0}, "structure_from_the_learned_potentials": {"cell_angstrom": [10.5, 10.5, 32.0], "elements": "Si Si Si O Si O Si O O O O Si Si Si Si O O Si O Si Si O O Si O Si O O Si O O Si O Si O Si Si O Si Si Si O O O O O O O O Si O O O O Si O O O O O O O O O O O O O O O O O O Hf Hf O O O O O O O O O Hf O O O O O O O O Hf O O O Hf O Hf O O Hf O Hf Hf Hf O O O Hf O O Hf Hf O O Hf O O Hf Hf O O O Hf Hf O O Hf Hf O Hf O O O O Hf Hf O O Hf O O O O W O W O O O O Sn O O Sn O O O O W O O O O O Sn O O W O Sn O O O O W O O O Sn O O W Sn", "tags": "101111000111011101011101101001101000010001110000010101001001000001010111211112112111222122212111221211221122222222112222112121111211212112121221111111111111111111111111111111111111111111", "positions_angstrom": [[2.834, 6.357, 11.579], [4.583, 10.281, 6.279], [5.655, 6.077, 11.311], [2.529, 6.411, 14.634], [5.864, 8.78, 15.663], [8.264, 4.061, 10.224], [7.96, 3.932, 8.665], [3.571, 0.845, 5.522], [2.392, 4.998, 7.784], [0.75, 3.353, 13.529], [5.818, 6.754, 9.845], [7.989, 5.108, 14.152], [2.43, 1.911, 6.038], [2.617, 1.35, 11.339], [5.212, 2.805, 10.696], [2.915, 0.636, 9.92], [4.439, 0.126, 7.882], [1.206, 3.844, 12.064], [9.932, 1.533, 7.538], [9.027, 5.094, 11.188], [7.813, 0.956, 11.314], [4.341, 6.576, 12.105], [4.771, 2.489, 9.06], [0.297, 9.977, 15.706], [6.536, 1.926, 10.999], [3.667, 1.329, 8.684], [3.014, 6.416, 9.955], [2.744, 3.464, 5.61], [8.448, 7.494, 6.836], [8.298, 8.115, 18.269], [10.397, 0.784, 14.861], [3.612, 7.319, 6.566], [2.444, 4.864, 12.075], [7.721, 10.218, 6.098], [0.664, 5.128, 5.918], [2.115, 6.365, 8.615], [6.062, 6.389, 8.305], [8.691, 1.575, 12.522], [2.249, 4.91, 6.159], [8.604, 1.15, 8.391], [9.87, 1.815, 5.934], [5.498, 4.408, 11.054], [0.22, 9.008, 19.242], [9.012, 6.631, 10.6], [9.361, 3.34, 5.596], [0.924, 1.578, 5.469], [7.606, 2.42, 8.206], [9.434, 7.773, 8.114], [8.337, 8.736, 5.796], [10.021, 7.425, 9.558], [4.711, 6.505, 7.445], [4.024, 2.156, 11.656], [7.852, 10.403, 7.71], [0.068, 8.791, 10.205], [9.651, 4.77, 6.34], [9.295, 4.494, 7.913], [0.634, 6.331, 9.2], [6.132, 10.405, 5.753], [3.072, 6.178, 5.51], [8.316, 4.814, 12.599], [4.128, 8.732, 5.98], [7.008, 7.414, 7.53], [8.808, 6.131, 6.006], [6.715, 4.896, 8.294], [2.352, 7.602, 7.576], [4.089, 5.061, 19.728], [8.712, 0.802, 5.354], [1.853, 7.489, 12.145], [2.51, 1.845, 7.666], [8.787, 0.922, 9.978], [6.811, 6.822, 12.196], [1.516, 2.521, 11.178], [8.698, 1.675, 26.572], [3.184, 6.837, 22.486], [8.536, 10.373, 22.524], [4.568, 7.127, 21.037], [6.15, 1.367, 19.104], [8.667, 3.426, 24.618], [9.82, 0.036, 20.914], [6.059, 9.859, 16.889], [1.013, 8.661, 26.646], [4.569, 8.724, 23.027], [7.275, 5.232, 22.654], [1.821, 6.777, 20.711], [4.822, 5.163, 25.102], [8.701, 8.667, 26.582], [8.665, 10.414, 24.626], [1.964, 5.211, 22.756], [5.942, 3.416, 24.806], [3.452, 1.668, 26.584], [8.67, 6.925, 24.616], [4.732, 10.385, 21.048], [0.697, 6.919, 24.816], [3.122, 3.46, 22.536], [9.521, 9.031, 15.945], [9.748, 5.174, 22.96], [3.453, 8.658, 26.572], [7.411, 6.916, 26.198], [7.508, 9.737, 20.512], [10.077, 5.171, 25.103], [5.815, 1.945, 16.176], [7.028, 7.085, 20.999], [7.406, 3.421, 26.198], [3.418, 6.897, 24.624], [8.382, 6.936, 22.543], [3.229, 10.439, 22.501], [10.078, 8.666, 25.115], [3.412, 10.42, 24.627], [3.413, 3.407, 24.618], [3.451, 5.154, 26.578], [10.078, 1.669, 25.11], [1.011, 1.669, 26.64], [1.008, 5.169, 26.636], [7.409, 10.418, 26.206], [5.861, 8.666, 21.438], [1.85, 10.39, 20.872], [0.69, 3.419, 24.82], [2.162, 10.414, 26.215], [6.262, 8.664, 26.63], [0.691, 10.416, 24.832], [8.229, 3.388, 22.51], [5.884, 5.378, 20.995], [6.256, 5.167, 26.627], [10.178, 5.127, 19.321], [8.698, 5.175, 26.569], [0.386, 5.195, 21.272], [2.077, 10.216, 18.684], [6.548, 3.436, 21.249], [9.802, 1.586, 22.979], [2.161, 6.91, 26.209], [0.662, 8.587, 21.265], [3.993, 2.772, 20.754], [4.821, 1.668, 25.108], [9.812, 7.022, 21.129], [6.259, 1.674, 26.631], [1.985, 1.688, 22.67], [9.906, 8.755, 22.94], [4.829, 8.662, 25.105], [0.579, 1.744, 21.234], [5.937, 10.418, 24.822], [2.124, 8.602, 22.654], [2.162, 3.415, 26.207], [5.943, 6.913, 24.807], [4.533, 5.083, 22.779], [8.777, 3.029, 18.118], [1.692, 7.297, 17.175], [5.347, 0.994, 17.505], [6.403, 5.172, 14.557], [8.883, 9.532, 19.201], [3.108, 8.567, 19.06], [4.073, 6.584, 16.972], [1.481, 9.007, 14.974], [8.92, 5.661, 16.897], [5.693, 1.669, 21.094], [3.652, 0.333, 17.551], [8.553, 6.652, 14.405], [9.645, 2.357, 14.012], [4.532, 1.689, 22.96], [7.334, 5.114, 19.549], [0.045, 4.652, 11.313], [7.284, 8.742, 22.894], [2.944, 3.355, 19.183], [8.637, 3.794, 14.893], [9.68, 3.319, 21.13], [1.988, 0.167, 12.281], [6.458, 7.358, 16.243], [8.769, 0.344, 18.159], [0.798, 9.11, 12.003], [9.676, 8.902, 13.053], [7.279, 1.416, 22.371], [5.303, 5.311, 16.098], [0.986, 10.398, 17.09], [7.77, 8.433, 12.814], [7.313, 9.945, 11.622], [6.284, 4.594, 17.316], [1.71, 3.602, 20.916], [4.112, 2.698, 18.074], [2.65, 7.708, 15.705], [6.804, 9.14, 14.41], [1.771, 1.837, 19.21], [2.122, 4.709, 18.332], [8.486, 7.459, 16.277], [4.12, 4.159, 15.712], [4.284, 8.623, 15.319], [8.679, 4.7, 18.438], [2.956, 6.606, 18.81]]}, "structure_after_r2SCAN": {"cell_angstrom": [10.5, 10.5, 32.0], "elements": "Si Si Si O Si O Si O O O O Si Si Si Si O O Si O Si Si O O Si O Si O O Si O O Si O Si O Si Si O Si Si Si O O O O O O O O Si O O O O Si O O O O O O O O O O O O O O O O O O Hf Hf O O O O O O O O O Hf O O O O O O O O Hf O O O Hf O Hf O O Hf O Hf Hf Hf O O O Hf O O Hf Hf O O Hf O O Hf Hf O O O Hf Hf O O Hf Hf O Hf O O O O Hf Hf O O Hf O O O O W O W O O O O Sn O O Sn O O O O W O O O O O Sn O O W O Sn O O O O W O O O Sn O O W Sn", "tags": "101111000111011101011101101001101000010001110000010101001001000001010111211112112111222122212111221211221122222222112222112121111211212112121221111111111111111111111111111111111111111111", "positions_angstrom": [[2.864, 6.31, 11.57], [4.583, 10.281, 6.279], [5.682, 6.028, 11.304], [2.624, 6.325, 14.628], [5.961, 8.699, 15.638], [8.251, 4.078, 10.226], [7.96, 3.932, 8.665], [3.571, 0.845, 5.522], [2.392, 4.998, 7.784], [0.742, 3.365, 13.496], [5.836, 6.74, 9.855], [8.098, 5.028, 14.15], [2.43, 1.911, 6.038], [2.663, 1.295, 11.348], [5.234, 2.769, 10.69], [2.933, 0.609, 9.916], [4.439, 0.126, 7.882], [1.232, 3.803, 12.02], [9.932, 1.533, 7.538], [9.09, 5.067, 11.166], [7.833, 0.915, 11.298], [4.37, 6.535, 12.1], [4.771, 2.489, 9.06], [0.396, 9.913, 15.675], [6.561, 1.89, 10.998], [3.667, 1.329, 8.684], [3.021, 6.406, 9.951], [2.744, 3.464, 5.61], [8.448, 7.494, 6.836], [8.421, 8.069, 18.245], [10.515, 0.74, 14.85], [3.612, 7.319, 6.566], [2.476, 4.813, 12.054], [7.721, 10.218, 6.098], [0.664, 5.128, 5.918], [2.115, 6.365, 8.615], [6.062, 6.389, 8.305], [8.708, 1.485, 12.541], [2.249, 4.91, 6.159], [8.604, 1.15, 8.391], [9.87, 1.815, 5.934], [5.517, 4.368, 11.058], [0.359, 8.94, 19.246], [9.064, 6.633, 10.636], [9.361, 3.34, 5.596], [0.924, 1.578, 5.469], [7.606, 2.42, 8.206], [9.434, 7.773, 8.114], [8.337, 8.736, 5.796], [10.036, 7.43, 9.55], [4.711, 6.505, 7.445], [4.062, 2.104, 11.66], [7.852, 10.403, 7.71], [0.104, 8.792, 10.196], [9.651, 4.77, 6.34], [9.295, 4.494, 7.913], [0.636, 6.331, 9.192], [6.132, 10.405, 5.753], [3.072, 6.178, 5.51], [8.459, 4.75, 12.609], [4.128, 8.732, 5.98], [7.008, 7.414, 7.53], [8.808, 6.131, 6.006], [6.715, 4.896, 8.294], [2.352, 7.602, 7.576], [4.191, 4.997, 19.741], [8.712, 0.802, 5.354], [1.87, 7.422, 12.168], [2.51, 1.845, 7.666], [8.811, 0.911, 9.974], [6.861, 6.726, 12.205], [1.544, 2.447, 11.197], [8.832, 1.608, 26.577], [3.327, 6.762, 22.484], [8.682, 10.303, 22.524], [4.721, 7.061, 21.055], [6.284, 1.261, 19.104], [8.802, 3.359, 24.622], [9.967, -0.03, 20.913], [6.166, 9.798, 16.846], [1.147, 8.594, 26.65], [4.711, 8.658, 23.03], [7.417, 5.163, 22.641], [1.959, 6.707, 20.716], [4.956, 5.096, 25.107], [8.835, 8.6, 26.586], [8.799, 10.347, 24.63], [2.103, 5.141, 22.764], [6.076, 3.35, 24.81], [3.586, 1.601, 26.589], [8.804, 6.858, 24.621], [4.876, 10.322, 21.06], [0.832, 6.853, 24.821], [3.272, 3.394, 22.542], [9.602, 9.0, 15.944], [9.883, 5.104, 22.967], [3.587, 8.591, 26.577], [7.546, 6.849, 26.203], [7.665, 9.656, 20.521], [10.212, 5.104, 25.108], [5.917, 1.89, 16.176], [7.175, 7.02, 21.012], [7.54, 3.354, 26.203], [3.552, 6.83, 24.629], [8.518, 6.87, 22.549], [3.371, 10.364, 22.502], [10.212, 8.599, 25.12], [3.546, 10.353, 24.632], [3.547, 3.341, 24.623], [3.585, 5.087, 26.583], [10.212, 1.602, 25.115], [1.145, 1.602, 26.645], [1.142, 5.102, 26.641], [7.543, 10.351, 26.211], [6.013, 8.601, 21.445], [2.004, 10.311, 20.891], [0.824, 3.352, 24.824], [2.296, 10.348, 26.22], [6.396, 8.597, 26.634], [0.825, 10.349, 24.837], [8.37, 3.318, 22.514], [6.032, 5.314, 20.98], [6.391, 5.1, 26.632], [10.311, 5.064, 19.338], [8.832, 5.108, 26.574], [0.522, 5.122, 21.276], [2.202, 10.138, 18.655], [6.696, 3.367, 21.249], [9.948, 1.505, 22.987], [2.295, 6.844, 26.214], [0.811, 8.514, 21.273], [4.138, 2.706, 20.753], [4.955, 1.601, 25.113], [9.954, 6.957, 21.148], [6.393, 1.607, 26.636], [2.134, 1.622, 22.679], [10.049, 8.697, 22.943], [4.963, 8.595, 25.11], [0.726, 1.667, 21.25], [6.071, 10.351, 24.826], [2.262, 8.522, 22.667], [2.296, 3.348, 26.212], [6.078, 6.846, 24.812], [4.673, 5.01, 22.789], [8.901, 2.989, 18.085], [1.779, 7.208, 17.164], [5.466, 0.925, 17.496], [6.505, 5.109, 14.546], [9.027, 9.462, 19.194], [3.218, 8.476, 19.049], [4.166, 6.516, 16.966], [1.551, 8.912, 14.942], [9.075, 5.632, 16.908], [5.837, 1.607, 21.083], [3.776, 0.248, 17.544], [8.669, 6.559, 14.414], [9.703, 2.288, 13.986], [4.68, 1.632, 22.96], [7.45, 5.062, 19.517], [0.101, 4.585, 11.199], [7.42, 8.681, 22.91], [3.072, 3.273, 19.194], [8.689, 3.697, 14.907], [9.824, 3.248, 21.149], [2.05, 0.095, 12.285], [6.556, 7.291, 16.256], [8.917, 0.29, 18.167], [0.849, 9.055, 11.989], [9.719, 8.838, 13.035], [7.421, 1.347, 22.362], [5.413, 5.242, 16.079], [1.122, 10.293, 17.06], [7.829, 8.365, 12.724], [7.338, 9.892, 11.582], [6.39, 4.53, 17.299], [1.851, 3.528, 20.92], [4.242, 2.608, 18.091], [2.733, 7.634, 15.686], [6.896, 9.017, 14.375], [1.907, 1.748, 19.221], [2.242, 4.618, 18.331], [8.584, 7.406, 16.232], [4.227, 4.089, 15.712], [4.374, 8.529, 15.314], [8.819, 4.654, 18.427], [3.055, 6.519, 18.764]]}, "run_times": ["melt and quench of 2 cells with the learned potential PET-MAD, 64 runs (186 atoms): 2,515 to 9,291 s each on 4 vCPUs (AMD EPYC, Intel Xeon).", "r²SCAN relaxation, 127 runs (186 atoms): 167 to 864 s each on 16 vCPUs (AMD EPYC, Intel Xeon).", "HSE06 single point, 4 runs (186 atoms): 613 to 890 s each on 16 vCPUs (AMD EPYC)."]}